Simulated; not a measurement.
{"formula": "Ag2In2SeS3", "space_group": "C2", "property": "point defect", "of": {"defect": "Mg on In's site"}, "method": {"name": "r²SCAN+rVV10 supercell at one k-point, searched from several starting structures in PBEsol, corrected for its size, and set against HSE06's band edges", "program": "VASP 6.6.1, with our DFT code for the band edges and the permittivity, and pydefect 0.10.1 for the correction", "known_error": "Twenty-four acceptors' levels were 0.26 eV from measured ones on average, and mostly too deep; formation energies were 0.5 eV off for Schottky and Frenkel pairs, nearly all in halides, and a like calculation of neutral oxygen vacancies was 0.8 eV off."}, "notes": ["Charges from +1 to −1 were calculated, in a supercell of 48 atoms whose images lie 10.9 Å apart. There, at one mean-value k-point, away from Γ, VASP relaxed nine defect structures with PBEsol, and then, with r²SCAN+rVV10, the best at each charge that the defect held. A relaxation stops, often at its first step in the second functional, once it is predicted to gain under 4 meV more in the first or 8 meV in the second, and that gain is counted. One that runs out of steps may have up to 50 meV left. The size correction (after Kumagai and Oba) uses a static permittivity of 9.8 to 10.5 by axis.", "Only the nearest neighbours are listed, so longer bonds may be left out.", "The remaining notes are on the crystal's structure and ground state.", "r²SCAN+rVV10 puts Cu's and Ag's filled d levels too high, so such a compound's gap is typically 0.6 to 1.1 eV too narrow, and can close."], "caution": "Some of these results are doubtful; see the notes after them.", "structure": {"cell": {"a": 12.827, "b": 5.879, "c": 5.974, "beta": 117.4}, "sites": [["Ag", "4c", 0.1346, 0, 0.8647], ["In", "4c", 0.1251, 0.4866, 0.377], ["Se", "2a", 0, 0.7459, 0], ["S", "2b", 0, 0.2502, 0.5], ["S", "4c", 0.2479, 0.2338, 0.2631]], "relaxed_in": "r²SCAN+rVV10", "starting_structure": "a calculated one from the Open Quantum Materials Database"}, "values": {"stable_charges": null, "transition_levels": null, "formation_energy_with_fermi_level_at_valence_band_top_eV": null, "formation_energy_with_fermi_level_in_mid_gap_eV": null}, "ground_state": {"method": "r²SCAN+rVV10", "program": "our DFT code", "energy_above_hull_meV_per_atom": 7, "magnetic_order": "none"}, "notes_on_the_results": {"notes": ["The band edges are HSE06's, by our DFT code, 1.3 eV apart. Aligned by the mean electrostatic potential, HSE06's valence-band top lies 0.43 eV below r²SCAN+rVV10's, and its conduction-band bottom 0.23 eV above r²SCAN+rVV10's, whose gap is 0.68 eV with the supercell's settings. Unless it is said below, a deep level stays put while those edges move, so its depth changes by that edge's shift.", "The defect's levels aren't settled, since at a charge of 0 the whole cell rearranged. Started from the same rearrangement, the perfect supercell gains nothing that matters in PBEsol, so the rearrangement is the defect's own, and reaches too far for this cell.", "The study goes on without counting those runs of the defect, so none of the numbers below is settled. That leaves no calculated state at a charge of 0, though one there may be stable. It may lie far lower, so any formation energy below may be far too high, and any charge beyond those that were calculated is a guess. As the Fermi level rises through the gap, the defect's charge goes from 0 to −1. (0/−1) isn't settled: at a charge of 0, a state that holds its hole may be missing. It isn't known whether the defect can turn positive.", "At a charge of −1, it has 3 S at 2.41 Å and 1 Se at 2.55 Å, where In had 3 S at 2.48 Å and 1 Se at 2.58 Å.", "Formation energy, not settled: 0.67 eV with the Fermi level in mid-gap (1.29 eV or less at the valence-band top and 0.00 eV at the conduction-band bottom), under the conditions of growth that favour the defect most, with chemical potentials, counted from the elements at 0 K, of −3.22 eV for Mg and −1.73 eV for In, in equilibrium with solid Ag₂Se from the Materials Project, solid AgIn₅S₈ from the Materials Project, solid AgInSe₂ from the Materials Project, solid AgSe₂ (structure by analogy) and solid MgS from the Materials Project. These energies put the crystal 7 meV per atom above its competing phases of other formulas, which is within the functional's error, so it is taken as level with them, which narrows the chemical potentials' range or fixes them.", "At a charge of 0 and −1 at least one starting structure didn't settle, or rearranged the whole cell, and is left out.", "These further numbers aren't settled. A state at a charge of 0 isn't counted, since the whole cell rearranged. If it is counted, then by r²SCAN+rVV10's own states, at +1, 0 and −1, (0/−1) lies 2.57 eV inside the valence band, and the uncounted state at a charge of 0 misses being stable by 2.57 eV. A level so far inside a band says little of the defect, since one of its two states is then far from the lowest at its charge. A carrier in a wide orbital is counted from its band edge there, and moves with it from r²SCAN to HSE06. The energy of so spread an electron depends on the cell. At its one k-point, the perfect crystal's lowest empty level lies 0.94 eV above the conduction-band bottom."]}, "run_times": {"this_property": ["Our DFT code, r²SCAN single point, 2 runs (8 atoms): 11 s (48 k-points) and 28 s (200 k-points) on 4 vCPUs (AMD EPYC).", "Our DFT code, r²SCAN single point with band energies (8 atoms, 128 k-points, bands at 194 k-points): 14 s on 16 vCPUs (AMD EPYC).", "Our DFT code, r²SCAN single point with band energies, 2 runs (8 atoms): 16 s (128 k-points, bands at 5 k-points) and 19 s (5×5×5 k-mesh, bands at 4 k-points) on 4 vCPUs (AMD EPYC).", "Our DFT code, HSE06 single point with band energies (8 atoms, 75 k-points, bands at 1 k-point): 1.7 min on 16 vCPUs (AMD EPYC).", "Our DFT code, r²SCAN DFPT Γ-point phonons, permittivity and Born charges with their ground state (8 atoms, 200 k-points, further k-points of its own for the field's response): 1.9 min on 16 vCPUs (AMD EPYC).", "pydefect, finite-size charge corrections, 8 runs: 2 to 3 s each on 4 vCPUs (AMD EPYC), summing to 22 s.", "Its runs, timed or not, include those on the perfect crystal, and any on an element, but not those behind its hull of competing phases."]}}